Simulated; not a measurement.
{"formula": "MgZnSe2", "space_group": "P-4m2", "property": "piezoelectric response", "method": {"name": "r²SCAN+rVV10, from the Berry phases and stresses of strained cells, the Born charges and the vibrations at Γ, at 0 K, with the response to a field in r²SCAN", "program": "dft", "known_error": "In our tests of r²SCAN on three crystals like wurtzite, d₃₃ was 2 to 20% from the measured one, and a soft crystal's coefficients, or those whose electrons' and atoms' parts largely cancel, can be much further off."}, "notes": ["The coefficients are the independent ones of one domain, in Voigt's notation, with x along a and y in the plane of a and b. e is for a held strain, and d for a free crystal.", "The remaining notes are on the crystal's structure and ground state.", "The gap in r²SCAN+rVV10 is typically 20 to 30% too narrow, by our tests."], "caution": "Some of these results are doubtful; see the notes after them.", "values": {"largest_longitudinal_e_C_per_m2": 0.18, "largest_longitudinal_d_pC_per_N": 3.0, "largest_shear_d_pC_per_N": 5.9, "size_of_hydrostatic_d_pC_per_N": 0.0, "largest_longitudinal_g_mV_m_per_N": 42.3, "largest_thickness_coupling_k2_percent": 0.5, "largest_shear_thickness_coupling_k2_percent": 1.4, "largest_clamped_film_e31f_C_per_m2": 0.18, "largest_harvesting_figure_GPa": 0.4, "e_C_per_m2": {"e15": -0.17, "e31": -0.13}, "d_pC_per_N": {"d15": -5.9, "d31": -2.0}, "elastic_constants_GPa": {"C11": 95.9, "C12": 29.4, "C13": 49.6, "C33": 78.5, "C44": 29.4, "C66": 12.2}}, "structure": {"cell": {"a": 4.08, "c": 5.817}, "sites": [["Mg", "1a", 0, 0, 0], ["Zn", "1c", 0.5, 0.5, 0.5], ["Se", "2g", 0, 0.5, 0.2629]], "relaxed_in": "r²SCAN+rVV10", "starting_structure": "an ordered model of a disordered alloy, made by putting other elements into a structure from the Materials Project or the Crystallography Open Database and relaxing it with the learned potential PET-OMat"}, "ground_state": {"method": "r²SCAN+rVV10", "program": "dft", "energy_above_hull_meV_per_atom": 30, "magnetic_order": "none"}, "notes_on_the_results": {"notes": ["The longitudinal e is largest in size along (x, y, z) = (0.82, 0.00, 0.58), at −0.18 C/m². Of that, +0.63 comes from the electrons with the atoms held, and −0.81 from the atoms' shifts.", "A plate's most nearly longitudinal thickness vibration has a coupling k² of up to 0.5%, with the plate's normal along (x, y, z) = (0.81, 0.00, 0.58). Along it, the static permittivity with the cell held is 8.0, and the stiffness against stretching is 99 GPa. A shear thickness vibration's k² is up to 1.4%, with the normal along a. Its motion is along (x, y, z) = (0.00, 0.00, 1.00), with an e of 0.17 C/m² in size and a stiffness at zero field of 29.4 GPa. The static permittivity along that normal is 8.1.", "In a film that its substrate holds in the plane, the transverse coefficient e₃₁,f, which is the charge on its faces for a stretch in the plane, is up to 0.18 C/m² in size, with the film's normal along (x, y, z) = (0.82, 0.00, 0.58). With that normal, e₃₁,f is +0.18 C/m² for a stretch along (x, y, z) = (−0.58, 0.00, 0.82), against +0.15 for one across that. Of the +0.18, −0.57 comes from the electrons with the atoms held, and +0.75 from the atoms' shifts, to which the vibration at 198 cm⁻¹ (54% Se and 46% Zn, by kinetic energy) gives +0.37. The harvesting figure e₃₁,f²/ε is up to 0.4 GPa, with the normal along (x, y, z) = (0.81, 0.00, 0.58), where the film's relative permittivity is 8.0.", "In size, the largest longitudinal d is 3.0 pC/N, along (x, y, z) = (0.82, 0.00, 0.58). The largest voltage coefficient g of a plate with electrodes on its faces, which is d over the free crystal's permittivity, both along its normal, is 42.3 mV m/N, along (x, y, z) = (0.81, 0.00, 0.58). The largest shear coefficient of any cut is 5.9 pC/N in size, with the field along a, and the shear in a plane that contains the field. The crystal isn't polar, so an equal pressure on all sides gives no polarisation.", "The electrons' and the atoms' parts largely cancel, so e and the figures that follow from it are rough.", "The remaining notes are on the crystal's structure and ground state.", "Another structure of this formula, one from Alexandria in space group Pna2_1, lies 6 meV per atom below the crystal."]}, "run_times": {"this_property": ["r²SCAN+rVV10 finite-difference Γ-point phonons with their ground state (4 atoms, 150 k-points): 28 s on 4 vCPUs (AMD EPYC).", "r²SCAN DFPT permittivity and Born charges with their ground state (4 atoms, 150 k-points, further k-points of its own for the field's response): 29 s on 4 vCPUs (AMD EPYC).", "r²SCAN+rVV10 single point with Berry-phase polarisation, 5 runs (4 atoms, 180 k-points): 11 to 24 s each on 4 vCPUs (AMD EPYC), summing to 89 s.", "Together these used 9.7 vCPU-minutes."]}}